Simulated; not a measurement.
{"film": "amorphous As₂Se₃", "guest": "Ru", "charge": "+1", "method": "Plane-wave PAW DFT in our DFT code, at Γ, in fixed periodic cells with one added atom of the guest. Many starts were proposed by a learned potential, and r²SCAN found every structure here, with a cutoff of 330 eV, coarse grids and a held total spin. Energies are single points at those structures, with a free spin and the program's search for lower electronic states, in r²SCAN, r²SCAN+rVV10 and PBEsol at 570 eV, and in HSE06 and DD-PBE0 at 510 eV. (The cutoffs are smooth, and the program's warnings quote their upper ends, 10% higher.) Another method may prefer another site, spin or path than r²SCAN's. DD-PBE0 is PBE0 with 1/ε∞ of exact exchange, here 0.13. A full shell with a wide gap was tested for a magnetic state only in r²SCAN. There is no spin–orbit coupling, and no thermal or zero-point term. A cell's highest filled and lowest empty Kohn–Sham levels are given where they lie at the guest, shifted for its images, which can put them outside the gap.", "cells": "The film is modelled by 6 periodic cells, with no surface, which were chosen from 10 for a low energy and a wide gap. First a learned NEP potential quenched them from the melt at a median rate of about 0.5 K/ps under 0.3 GPa, and the learned PET-MAD-S 1.6 annealed those. r²SCAN, in an earlier build of our DFT code, then aged each by keeping whichever of over 100 local disturbances lowered it, and r²SCAN+rVV10 relaxed it to zero stress. This record uses 2 of them.", "check_against_measurements": "r²SCAN's barriers of Ag⁺ and Au⁺ are 33% and 23% under tracers' 0.89 and 1.15 eV in bulk glass (Süptitz and Willert, phys. stat. sol. (a), 1975). In the method's main check, which it missed, singly charged ions' barriers in SiO₂ and As₂Se₃ were about a quarter too low.", "known_errors": "Cells' barriers scatter by a median 21% of their mean. A missed chain leaves a barrier too high, and a missed site too low. Searched twice as hard from another seed, 11 barriers under 2.8 eV moved by a mean of 7% (37% at worst). Higher ones are usually too high: 11 moved by a mean of 12% (39% at worst), mostly downwards. The RPA, at r²SCAN's structures, differed from 113 full shells' barriers by a mean of 4%, and VASP's r²SCAN from 14 barriers by 1%. In cells four times as large, 9 barriers at charge +1 moved by a mean of 1.4%, and 3 other saddles weren't found again. Real films have rarer and deeper traps, and other defects, than a few small cells do.", "film_alone": {"atoms_in_a_cell": {"As": 42, "Se": 63}, "density_g_per_cm3": 4.47, "r²SCAN_permittivity_at_Γ_as_a_median_of_three_cells": {"static": 10.57, "optical": 7.47}, "gap_at_Γ_eV": {"r²SCAN": 1.52, "r²SCAN+rVV10": 1.5, "PBEsol": 1.23, "HSE06": 2.0, "DD-PBE0": 2.0}, "flaws_summed_over_these_cells": {"As with 4 bonds": 1, "Se with 3 bonds": 2, "Se with 1 bonds": 1}}, "definitions": "A cell's barrier is the highest top on the lowest chain of hops found that takes the guest from its lowest site to a site at least 10 Å away, and counts from the lowest site. The search, in r²SCAN, pulled the guest from the low sites in many directions, ran elastic bands between some of them, converged the saddles that mattered, and relaxed to both sides of each. The other methods were run only at the first site and r²SCAN's one or two highest tops, so they can miss their own highest. It's that atom's own barrier, with no field and no other defect. The charge is the whole cell's, and the barrier has no correction for its images. The film's strain energy is that of its atoms as they stand, with the guest taken away, over the untouched film. Its lasting change compares the last site with the first, each emptied and relaxed. Two of the film's atoms count as bonded up to 0.33 Å over their covalent radii's sum, unless both are Si, Ge, B or P and they share two or more N, O or C neighbours. A bond is listed as broken or made only if their distance also changes by over 0.5 Å, and a metal's contacts with metals, Si or Ge aren't listed.", "this_charge's_mean_energy_over_the_stablest_at_mid-gap_eV": {"r²SCAN": 0.41, "HSE06": 0.39}, "methods_spread_percent_of_r²SCAN's": 14, "methods_agree_on_the_cells'_order": true, "by_cell": {"cell 1": {"search": "192 pulls (64 of them drawing together atoms of the film that had lost a bond) and 11 bands met 210 sites and 8 converged saddles, in 14,616 force calls, of which the last 4,876 gained little or nothing.", "r²SCAN": {"lowest_site": {"film's_bonds_changed": {"broken": {"As–Se": 5}, "made": {"As–As": 1, "As–Se": 1}}, "neighbours_Å": "As 2.41, Se 2.47, Se 2.48, As 2.50, Se 2.51, Se 2.56", "guest's_Bader_charge_e": 0.4, "cell's_moment_μB": 1.0, "guest's_Hirshfeld_moment_μB": 0.51, "lowest_empty_level": {"over_the_film's_valence_edge_eV": 0.31, "share_on_the_guest": 0.22}, "film's_strain_energy_eV": 2.88, "atoms_within_3.6_Å_of_the_guest_xyz": "As -0.92 2.16 0.55; Se 1.50 0.61 -1.87; Se -1.10 -1.00 1.98; As 1.94 -0.19 1.56; Se -2.07 -0.04 -1.42; Se 0.45 -2.39 -0.80"}, "highest_top": {"distance_from_the_lowest_site_Å": 7.7, "film's_bonds_changed_since_then": {"broken": {"As–As": 1, "As–Se": 3}, "made": {"As–Se": 6}}, "neighbours_Å": "As 2.46, Se 2.48, As 2.50, Se 2.54, Se 2.56, Se 2.92, As 3.22", "guest's_Bader_charge_e": 0.29, "cell's_moment_μB": 1.0, "guest's_Hirshfeld_moment_μB": 0.83, "highest_filled_level": {"over_the_film's_valence_edge_eV": 0.07, "share_on_the_guest": 0.42}, "film's_strain_energy_eV": 1.92, "atoms_within_3.6_Å_of_the_guest_xyz": "As -0.62 -2.04 1.24; Se 0.26 0.29 -2.45; As -0.94 0.59 2.24; Se 1.56 -1.98 0.32; Se -2.05 1.48 0.35; Se 1.11 1.84 1.98; As 3.08 0.40 -0.85; Se -3.00 -1.54 -1.16"}, "hops": [{"top_eV": 1.47, "top_is": "the highest point of a pull or a band, as no saddle converged", "neighbours_at_the_top_Å": "Se 2.39, Se 2.44, As 2.46, Se 2.48, Se 2.49", "next_site_eV": 0.25, "neighbours_there_Å": "As 2.41, As 2.41, Se 2.43, Se 2.48, Se 2.57, Se 2.60", "guest_moves_Å": 0.6, "film's_largest_move_Å": 1.4, "lesser_sites_passed": 1}, {"top_eV": 2.0, "top_is": "the highest point of a pull or a band, as no saddle converged", "neighbours_at_the_top_Å": "As 2.36, Se 2.41, As 2.44, Se 2.44, Se 2.46", "next_site_eV": 1.05, "neighbours_there_Å": "As 2.29, Se 2.37, As 2.39, Se 2.47, Se 2.53", "guest_moves_Å": 0.7, "film's_largest_move_Å": 2.4}, {"top_eV": 1.88, "top_is": "the highest point of a pull or a band, as no saddle converged", "neighbours_at_the_top_Å": "As 2.39, Se 2.40, As 2.43, Se 2.53, Se 2.57, As 3.16", "next_site_eV": 0.94, "neighbours_there_Å": "As 2.37, Se 2.48, As 2.49, Se 2.49, Se 2.52, Se 2.56", "guest_moves_Å": 2.0, "film's_largest_move_Å": 1.3, "lesser_sites_passed": 1}, {"top_eV": 2.0, "top_is": "the highest point of a pull or a band, as no saddle converged", "neighbours_at_the_top_Å": "As 2.30, As 2.38, Se 2.44, Se 2.44, Se 2.50", "next_site_eV": -0.01, "neighbours_there_Å": "As 2.33, Se 2.45, Se 2.48, Se 2.52, Se 2.54, Se 2.54", "guest_moves_Å": 0.5, "film's_largest_move_Å": 1.9, "lesser_sites_passed": 2}, {"top_eV": 2.61, "neighbours_at_the_top_Å": "As 2.33, Se 2.38, Se 2.53, Se 2.56", "next_site_eV": 1.54, "neighbours_there_Å": "As 2.33, Se 2.54, Se 2.54, Se 2.58, Se 2.60, As 2.60, Se 2.82", "guest_moves_Å": 2.3, "film's_largest_move_Å": 1.9, "lesser_sites_passed": 6}, {"top_eV": 2.72, "top_is": "the highest point of a pull or a band, as no saddle converged", "neighbours_at_the_top_Å": "As 2.46, Se 2.48, As 2.50, Se 2.54, Se 2.56, Se 2.92, As 3.22", "next_site_eV": 1.77, "neighbours_there_Å": "Se 2.30, As 2.47, Se 2.48, As 2.48, As 2.49, Se 2.59", "guest_moves_Å": 5.2, "film's_largest_move_Å": 2.1, "lesser_sites_passed": 5}], "film's_bonds_changed_at_the_end": {"broken": {"As–Se": 6, "As–As": 1, "Se–Se": 1}, "made": {"As–Se": 7, "Se–Se": 1}}, "lasting_change_in_the_film_eV": -0.32}}, "cell 2": {"search": "7 paths that a learned potential proposed, 491 pulls (135 of them drawing together atoms of the film that had lost a bond) and 20 bands met 472 sites and 56 converged saddles, in 33,921 force calls, of which the last 4,134 gained little or nothing. It had gone on from a lower site that was found after it first ended.", "r²SCAN": {"lowest_site": {"film's_bonds_changed": {"broken": {"As–Se": 11}, "made": {"As–Se": 10}}, "neighbours_Å": "As 2.44, Se 2.44, Se 2.48, Se 2.49, As 2.51, Se 2.59", "guest's_Bader_charge_e": 0.31, "cell's_moment_μB": 1.0, "guest's_Hirshfeld_moment_μB": 0.2, "film's_strain_energy_eV": 1.34, "atoms_within_3.6_Å_of_the_guest_xyz": "As -2.35 -0.63 -0.17; Se 0.70 -2.34 -0.07; Se 0.01 0.52 -2.42; Se -0.13 -0.12 2.48; As 2.35 0.68 0.56; Se 0.16 2.59 -0.04"}, "highest_top": {"distance_from_the_lowest_site_Å": 9.8, "film's_bonds_changed_since_then": {"broken": {"As–Se": 3}, "made": {"As–Se": 2}}, "neighbours_Å": "As 2.42, Se 2.45, As 2.48, Se 2.49, Se 2.51, Se 2.58", "guest's_Bader_charge_e": 0.3, "cell's_moment_μB": 1.0, "guest's_Hirshfeld_moment_μB": 0.58, "lowest_empty_level": {"over_the_film's_valence_edge_eV": 0.38, "share_on_the_guest": 0.39}, "film's_strain_energy_eV": 1.69, "atoms_within_3.6_Å_of_the_guest_xyz": "As 2.29 -0.77 0.12; Se -1.33 -1.83 0.94; As -1.68 0.71 -1.68; Se 0.79 -1.78 -1.56; Se 1.41 1.96 0.70; Se -1.75 1.84 0.49"}, "hops": [{"top_eV": 1.55, "top_is": "the highest point of a pull or a band, as no saddle converged", "neighbours_at_the_top_Å": "Se 2.44, As 2.44, Se 2.56, Se 2.58, Se 2.62, As 2.87, As 3.02", "next_site_eV": 0.47, "neighbours_there_Å": "As 2.41, Se 2.46, As 2.54, As 2.54, Se 2.55, Se 2.61, Se 2.63", "guest_moves_Å": 2.2, "film's_largest_move_Å": 1.7, "lesser_sites_passed": 1}, {"top_eV": 1.63, "top_is": "the highest point of a pull or a band, as no saddle converged", "neighbours_at_the_top_Å": "As 2.44, As 2.50, Se 2.53, As 2.55, Se 2.58, Se 2.61, Se 2.65", "next_site_eV": 0.84, "neighbours_there_Å": "Se 2.44, As 2.53, As 2.56, Se 2.57, Se 2.57, Se 2.59, Se 2.59", "guest_moves_Å": 1.6, "film's_largest_move_Å": 1.2}, {"top_eV": 1.78, "neighbours_at_the_top_Å": "Se 2.37, Se 2.42, Se 2.43, As 2.51, As 2.51, Se 3.22", "next_site_eV": 0.58, "neighbours_there_Å": "Se 2.41, Se 2.52, Se 2.54, As 2.54, Se 2.57, As 2.58, Se 2.73", "guest_moves_Å": 1.2, "film's_largest_move_Å": 1.8}, {"top_eV": 1.68, "neighbours_at_the_top_Å": "As 2.40, Se 2.44, As 2.47, Se 2.49, Se 2.52, Se 2.54", "next_site_eV": 0.78, "neighbours_there_Å": "Se 2.36, Se 2.38, Se 2.40, Se 2.41, As 2.51", "guest_moves_Å": 1.1, "film's_largest_move_Å": 2.9, "lesser_sites_passed": 1}, {"top_eV": 2.21, "neighbours_at_the_top_Å": "Se 2.32, Se 2.45, As 2.49, Se 2.52, Se 2.66", "next_site_eV": 1.3, "neighbours_there_Å": "Se 2.48, As 2.48, Se 2.49, Se 2.52, Se 2.53, Se 2.55", "guest_moves_Å": 3.0, "film's_largest_move_Å": 1.6, "lesser_sites_passed": 6}, {"neighbours_at_the_top_Å": "As 2.42, Se 2.45, As 2.48, Se 2.49, Se 2.51, Se 2.58", "next_site_eV": 1.05, "neighbours_there_Å": "Se 2.36, As 2.43, As 2.47, Se 2.53, Se 2.54, Se 2.58", "guest_moves_Å": 3.4, "film's_largest_move_Å": 1.2, "lesser_sites_passed": 8}], "film's_bonds_changed_at_the_end": {"broken": {"As–Se": 4}, "made": {"As–Se": 3}}, "lasting_change_in_the_film_eV": 0.54}}}, "doubts": ["Some of these results are doubtful; see the notes after them."], "notes_on_the_results": {"doubts": ["The highest top in cell 1 is the highest point of a pull or a band, as no saddle converged, so it's rough.", "At the lowest site in cell 1, the guest binds to or undoes a flaw of the cell's own (Se with 3 bonds), which may hold some of the charge, and may be rarer in a real film.", "At the lowest site in cell 2, the guest binds to or undoes a flaw of the cell's own (Se with 1 bonds, Se with 3 bonds), which may hold some of the charge, and may be rarer in a real film.", "In cell 2 the guest leaves the film damaged, so a lower way probably exists, which may be a collective one.", "In the single step over the highest top in cell 2, one of the film's atoms moves 1.0 Å, and the guest only 0.2 Å. That may be what frees the guest, or a lower chain may avoid it."]}, "run_times": ["further relaxations at one charge, in r²SCAN at the searches' cutoff, in our DFT code, 2 runs (106 atoms): 252 to 253 s each on one H100.", "a stretch of the search for hops, in r²SCAN at the searches' cutoff, in our DFT code, 6 runs (106 atoms): 768 to 3,397 s each on one H100.", "searches for saddles and their ends with a learned potential, and not DFT, 4 runs (106 atoms): 822 to 1,009 s each on one shared H100.", "bands that could complete a lower chain, in r²SCAN at the searches' cutoff, in our DFT code, 3 runs (106 atoms): 42 to 161 s each on one H100.", "single points in r²SCAN, with the search for lower states, in our DFT code, 8 runs (105 to 106 atoms): 515 to 5,053 s each on 8 vCPUs (AMD EPYC, AMD EPYC 9755, Intel Xeon).", "single points in r²SCAN, then r²SCAN+rVV10, then PBEsol, with the search for lower states, in our DFT code, 6 runs (106 atoms): 858 to 2,062 s each on 8 vCPUs (AMD EPYC, AMD EPYC 9755, Intel Xeon).", "single points in HSE06, then DD-PBE0, with the search for lower states, in our DFT code, 6 runs (106 atoms): 54 to 89 s each on one H100.", "relaxations of the film with the guest taken out, in r²SCAN at the searches' cutoff, in our DFT code, 3 runs (105 atoms): 220 to 521 s each on 4 vCPUs (AMD EPYC, AMD EPYC 9755).", "saddles from proposed paths, in r²SCAN at the searches' cutoff, in our DFT code (106 atoms): 710 s on one H100."]}